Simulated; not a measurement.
{"formula": "Sb", "space_group": "R-3m", "property": "the elastic constants, and the bulk, shear and Young's moduli", "method": {"name": "small strains, starting from the crystal as relaxed in r²SCAN+D4", "program": "our DFT code", "run_in": "r²SCAN+D4", "as_run": ["Our DFT code strained the relaxed crystal, in r²SCAN+D4."], "by_quantity": ["bulk modulus: r²SCAN+D4, Hill's mean"], "in_general": "The cell is strained slightly along each independent direction, its atoms are relaxed, and the elastic constants are read from the stresses, in the ground state's own method and magnetic order. The moduli are Hill's means for a dense polycrystal at 0 K. They say how a perfect crystal gives at first, and nothing of when it yields or breaks. Our DFT code, VASP or ABINIT gives the forces and stresses, and our own scripts fit the constants to them. Outside our DFT code they also relax the atoms, and they correct VASP's stress for its cutoff."}, "notes": ["Our DFT code strained the relaxed crystal, in r²SCAN+D4."], "caution": "Some of these results are doubtful; see the notes after them.", "structure": {"cell": {"a": 4.327, "c": 11.399}, "sites": [["Sb", "6c", 0, 0, 0.2328]], "relaxed_in": "r²SCAN+D4", "starting_structure": "a measured one from the Crystallography Open Database"}, "values": {"bulk_modulus_in_GPa": 38, "shear_modulus_in_GPa": 28, "Young's_modulus_in_GPa": 67}, "notes_on_the_results": {"notes": ["Elastic constants in GPa (atoms relaxed under strains of about 2%, x along a and y in the plane of a and b): C₁₁ = 102, C₁₂ = 25.4, C₁₃ = 21.9, C₃₃ = 39.3, C₄₄ = 36.3, C₁₄ = −22.1.", "A polycrystal, by Hill's mean: bulk modulus 38.3 GPa, shear modulus 27.9 GPa, Young's modulus 67.5 GPa, Poisson's ratio 0.21. The crystal is so anisotropic that the mean is only a rough guide, since Reuss's and Voigt's bounds put the shear modulus between 22.0 and 33.9 GPa.", "A scan of these strained cells with the program dftd4 found no sharp step in D4."]}, "run_times": {"this_calculation": ["Our DFT code, r²SCAN+D4 relaxation in a fixed cell for the elastic constants, 5 runs (2 atoms, 19×19×19 k-mesh): from 8 s (1 step) to 95 s (5 steps) on 16 vCPUs, summing to 4.7 min.", "dftd4, D4 dispersion coefficients under strain (2 atoms): 1 s on 4 vCPUs (AMD EPYC).", "Together these used 75 vCPU-minutes."]}}